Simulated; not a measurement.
{"material": "amorphous In₅₈Si₂₅Mg₁₇ oxide", "nominal_atomic_percent": {"In": 22.83, "Mg": 6.69, "O": 60.63, "Si": 9.84}, "how_its_cells_were_made": "The learned potential PET-MAD-S 1.6 cooled 6 melts of about 101 atoms (starting temperature 3500 to 4200 K) at 78 to 92 K/ps, with its pressure corrected to DFT's, to 45% of their starting temperature, and then to 300 K in a few ps. VASP, in r²SCAN+rVV10 without spin, then relaxed each glass's atoms and volume at 0 K. Springs kept the hot anions from pairing. So fast a quench leaves more disorder than a real glass has, and the composition may really crystallise or unmix.", "cell": "Number 3 of 6. One cell's values scatter about the glass's.", "atoms_in_the_cell": {"In": 22, "Mg": 7, "O": 60, "Si": 10}, "structure": {"method": "A learned potential's quench, last relaxed in r²SCAN+rVV10 by our DFT code.", "cubic_cell_side_angstrom": 10.811, "positions_angstrom": {"In": [[6.93, 3.04, 10.34], [2.37, 2.29, 4.57], [2.44, 9.7, 4.7], [7.29, 1.21, 7.83], [0.3, 5.12, 5.46], [3.91, 2.79, 8.02], [8.09, 5.98, 6.53], [7.3, 9.32, 6.17], [7.99, 5.42, 2.87], [1.17, 10.62, 1.21], [1.2, 7.86, 10.3], [5.28, 0.98, 4.82], [5.38, 4.25, 5.21], [8.22, 2.94, 5.21], [3.1, 5.26, 10.0], [7.38, 8.75, 9.81], [9.8, 2.62, 1.82], [9.2, 8.65, 1.46], [10.01, 0.42, 4.3], [4.97, 4.4, 1.97], [0.36, 1.95, 7.32], [1.73, 7.39, 2.76]], "Mg": [[6.99, 1.9, 2.4], [4.29, 7.94, 0.94], [9.32, 1.12, 10.17], [5.18, 7.25, 4.22], [0.65, 7.93, 6.83], [1.67, 2.58, 10.66], [10.62, 5.48, 0.63]], "O": [[7.95, 6.9, 8.45], [1.8, 9.5, 6.81], [2.68, 1.17, 0.99], [10.26, 0.36, 8.38], [0.93, 5.74, 9.59], [3.97, 10.55, 6.02], [9.33, 9.76, 10.29], [7.01, 4.16, 6.51], [8.11, 7.05, 0.19], [9.11, 9.47, 5.04], [9.62, 4.64, 1.95], [8.79, 1.86, 3.44], [7.32, 9.56, 1.05], [6.46, 10.77, 3.27], [1.81, 6.42, 6.52], [1.26, 3.35, 5.99], [8.45, 2.38, 8.96], [10.33, 10.2, 2.39], [5.68, 2.07, 8.82], [9.02, 4.85, 4.75], [3.22, 3.82, 3.1], [4.14, 2.62, 5.86], [0.83, 2.87, 3.11], [2.38, 8.7, 1.27], [5.12, 2.18, 1.55], [6.95, 4.01, 1.56], [6.94, 0.55, 5.93], [6.33, 2.71, 4.15], [9.89, 7.12, 5.81], [0.55, 8.38, 4.22], [9.36, 5.02, 9.87], [0.1, 1.55, 0.44], [3.91, 5.95, 1.02], [6.66, 5.01, 9.79], [2.42, 1.17, 7.74], [7.36, 9.91, 8.14], [9.56, 1.62, 6.06], [3.32, 3.26, 9.94], [3.78, 9.82, 8.59], [1.11, 9.95, 10.03], [3.31, 8.05, 3.99], [1.23, 0.53, 4.71], [5.99, 5.53, 3.56], [8.09, 1.73, 0.76], [10.68, 8.32, 8.55], [3.64, 4.99, 7.89], [6.81, 7.47, 5.56], [3.67, 0.82, 3.39], [5.59, 8.23, 2.49], [4.79, 10.37, 1.29], [0.08, 7.33, 1.15], [3.06, 7.41, 9.64], [1.21, 5.5, 3.47], [0.49, 3.26, 8.99], [4.15, 5.86, 5.42], [8.94, 7.46, 3.24], [1.46, 4.34, 1.01], [4.2, 7.53, 7.37], [10.08, 5.02, 7.36], [5.37, 8.2, 9.91]], "Si": [[10.64, 4.74, 8.83], [4.18, 8.27, 8.82], [3.4, 6.18, 6.8], [7.95, 5.94, 9.78], [1.68, 4.17, 2.61], [6.09, 9.71, 2.11], [9.78, 8.08, 4.49], [2.97, 10.49, 7.34], [10.54, 9.81, 9.16], [4.08, 0.97, 1.76]]}}, "density": {"method": "The volume that VASP's r²SCAN+rVV10 gave after the learned potential's quench.", "known_error": "It was 4% from the measured density (root mean square) in 45 oxide glasses and dense films.", "g_per_cm3": 5.17}, "thermal_conductivity": {"method": "Calculated by the harmonic theory of Allen and Feldman, in r²SCAN+rVV10 without spin, by our plane-wave PAW DFT code. That relaxed the cell's atoms again at its volume, to 0.003 eV/Å, and found its force constants by perturbation theory, at 500 eV and Γ. They were interpolated to 4×4×4 wavevectors, with the long-ranged forces of the Born charges. A mode's diffusivity sums its couplings to the others by the heat flux, and we gave that sum's delta function a Gaussian's standard deviation of 1.2 meV, which is four spacings of the lower half of the modes. The modes have Bose–Einstein statistics, and the structure is frozen at every temperature. Anharmonicity, the long free paths of sound waves, any electrons' heat and a film's interfaces are left out.", "known_error": "It usually reads low, and it failed its check on films. For about 55 bulk oxide glasses at room temperature, it gave a median 0.8 of the measured value, and 0.65 to 1.1 for eight in ten. About a quarter of those were measured as diffusivities, which we multiplied by our own heat capacities. For 19 oxide and nitride films the median was 0.8 too, but that range was 0.5 to 1.6, and it predicted the changes between one laboratory's films no better than assuming none. In–Zn and In–Ga–Zn oxides read 0.45 to 0.75, and no oxide of Hf or Zr could be checked. Other temperatures are nearly unchecked, and the cold values can be much lower still, as Si₃N₄'s was at 100 K.", "at_300_k_w_per_m_k": 0.636, "along_x_y_and_z_at_300_k_w_per_m_k": [0.61, 0.669, 0.629], "by_temperature_w_per_m_k": {"100 K": 0.351, "150 K": 0.465, "200 K": 0.543, "250 K": 0.598, "300 K": 0.636, "400 K": 0.684, "500 K": 0.711, "600 K": 0.728}}, "dielectric_response": {"method": "Perturbation theory in r²SCAN+rVV10 by our DFT code, on a shifted 2×2×2 mesh, with the ions' part from the harmonic modes at Γ. One soft mode can dominate that part in a cell.", "known_error": "These weren't themselves checked against measurements. In 356 oxide cells both constants were a median 2% above those of a method in VASP, whose static constant erred by about 25% against measured oxides. That one was 1.6 to 1.8 times too high for five of nine films with much La or Zr, and only 0.4 to 0.6 of the four highest measured constants, those of Nb₂O₅, SrTa₂O₆, LaLuO₃ and a bismuth borate.", "electronic_dielectric_constant": 3.53, "static_dielectric_constant": 10.5, "mean_born_charges_e": {"In": 3.15, "Mg": 2.08, "O": -1.93, "Si": 3.2}}, "run_times": ["r²SCAN+rVV10 relaxation, perturbation theory with a field and Allen–Feldman sums in our DFT code (99 atoms): 488 s on 16 vCPUs (AMD EPYC)."]}